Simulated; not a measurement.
{"formula": "AgScO2", "space_group": "R-3m", "property": "point defect", "of": {"defect": "C on O's site"}, "method": {"name": "HSE06 supercell at one k-point, with the atoms held where r²SCAN left them after a search in PBEsol, and corrected for its size", "program": "VASP 6.6.1, with our DFT code for the band gap and the permittivities, and pydefect 0.10.1 for the correction", "known_error": "Only two deep acceptors' levels were checked, which were 0.06 and 0.13 eV deeper than measured."}, "notes": ["Charges from +4 to −2 were calculated, in a supercell of 64 atoms whose images lie 9.7 Å apart. There, at one mean-value k-point, away from Γ, VASP relaxed 25 defect structures with PBEsol, and then, with r²SCAN, the best at each charge that the defect held. A relaxation stops, often at its first step in the second functional, once it is predicted to gain under 4 meV more in the first or 8 meV in the second, and that gain is counted. One that runs out of steps may have up to 50 meV left. The size correction (after Kumagai and Oba) uses a static permittivity of 8.4 to 14.1 by axis.", "The remaining notes are on the crystal's structure and ground state.", "r²SCAN puts Cu's and Ag's filled d levels too high, so such a compound's gap is typically 0.8 to 1.5 eV too narrow, and can close."], "caution": "Some of these results are doubtful; see the notes after them.", "values": {"host_band_gap_eV": 3.51, "stable_charges": null, "transition_levels": [{"charges": "+4/+3", "above_valence_band_eV": 1.02, "below_conduction_band_eV": 2.49}, {"charges": "+3/0", "above_valence_band_eV": null, "below_conduction_band_eV": null}, {"charges": "0/-1", "above_valence_band_eV": 2.38, "below_conduction_band_eV": 1.13}, {"charges": "-1/-2", "above_valence_band_eV": 2.82, "below_conduction_band_eV": 0.69}]}, "structure": {"cell": {"a": 3.204, "c": 18.604}, "sites": [["Ag", "3a", 0, 0, 0], ["Sc", "3b", 0, 0, 0.5], ["O", "6c", 0, 0, 0.1116]], "relaxed_in": "r²SCAN", "starting_structure": "a calculated one from the Materials Project"}, "ground_state": {"method": "r²SCAN", "program": "our DFT code", "energy_above_hull_meV_per_atom": 0, "magnetic_order": "none"}, "notes_on_the_results": {"notes": ["VASP then ran HSE06 on eight of the defect's structures and on the perfect cell, with the atoms held. Those are the states that were stable in r²SCAN or might become so, and the hybrid hasn't tested any other charge. The valence-band top is the perfect cell's highest level, moved by r²SCAN's step from its k-point to the true top, and the gap of 3.5 eV is HSE06's by our DFT code.", "The study in r²SCAN has these doubts. The closed shell at a charge of +2 came out unstable beside a stable open one, from whose structure it wasn't started. So a lower form or spin of it may have been missed, and its energy and levels aren't settled. The hybrid ran only on its structures, so a level beside a charge of +2 isn't settled here either.", "As the Fermi level rises through the gap, the defect's charge seems to go from +4 to +3, then 0, then −1, then −2. (+4/+3) lies 1.02 eV above the valence-band top and 2.49 eV below the conduction-band bottom. (+3/0) isn't settled, and came out 1.44 eV above the valence-band top and 2.08 eV below the conduction-band bottom. It takes more than one electron at once (negative U), and there the charge +2 lies 0.21 eV higher and +1 lies 0.72 eV higher. (0/−1) lies 2.38 eV above the valence-band top and 1.13 eV below the conduction-band bottom. (−1/−2) lies 2.82 eV above the valence-band top and 0.69 eV below the conduction-band bottom.", "Counting from the valence-band top, the study from r²SCAN's energies, in the same gap, has (+4/+3) at 1.02 eV; (+3/0) at 1.27 eV; (0/−1) at 2.32 eV; (−1/−2) at 2.77 eV. Not all of that study's levels are settled.", "At a charge of −2, it has 1 Ag at 1.96 Å and 3 Sc at 2.15 Å, where O had 1 Ag at 2.08 Å and 3 Sc at 2.11 Å. At a charge of −1, with one unpaired electron and 56% of the atoms' spin on one C, it has 1 Ag at 1.95 Å and 3 Sc at 2.23 Å, where O had 1 Ag at 2.08 Å and 3 Sc at 2.11 Å. At a charge of 0, with two unpaired electrons and 61% of the atoms' spin on one C, it has 1 Ag at 1.94 Å and 3 Sc at 2.35 Å, where O had 1 Ag at 2.08 Å and 3 Sc at 2.11 Å, and lies 0.3 Å off the site. At a charge of +3, with one unpaired electron and 41% of the atoms' spin on one C, it has 2 O at 1.40 Å and 1 Ag at 2.07 Å, where O had 1 Ag at 2.08 Å and 3 Sc at 2.11 Å (of which 3 Sc are now 2.55 to 4.12 Å away), and lies 1.8 Å off the site. At a charge of +4, it has 2 O at 1.33 Å and 1 Ag at 2.05 Å, where O had 1 Ag at 2.08 Å and 3 Sc at 2.11 Å (of which 3 Sc are now 2.79 to 4.33 Å away), and lies 2.0 Å off the site.", "At a charge of +4, HSE06 leaves a force of 0.8 eV/Å, net of any in the perfect cell, on an atom, so that state might gain up to some tenths of an eV by relaxing.", "No charge more positive than +4 was calculated, though it may reach one, so a level may be missing. Each charge's spin was chosen at a k-point that splits degenerate levels, and in PBEsol unless another came close there, so a higher one may be the true one. At a charge of +4 it has moved so far that it is really an interstitial beside a vacancy. Only the nearest neighbours are listed, so longer bonds may be left out.", "HSE06 often makes so wide a gap too narrow, by a few tenths of an eV or, in the widest, by over 2 eV, so levels may lie further from one edge or both than is given, and one just inside the true gap may be missed."]}, "run_times": {"this_property": ["Our DFT code, r²SCAN single point (4 atoms, 196 k-points): 5 s on 4 vCPUs (AMD EPYC).", "Our DFT code, HSE06 single point with band energies, 2 runs (4 atoms, 196 k-points): 13 s (bands at 1 k-point) and 21 s (bands at 2 k-points) on 16 vCPUs (AMD EPYC).", "Our DFT code, r²SCAN single point with band energies (4 atoms, 432 k-points, bands at 4 k-points): 6 s on 4 vCPUs (AMD EPYC).", "Our DFT code, r²SCAN DFPT Γ-point phonons, permittivity and Born charges with their ground state (4 atoms, 196 k-points, further k-points of its own for the field's response): 20 s on 4 vCPUs (AMD EPYC).", "pydefect, finite-size charge corrections, 41 runs: 2 to 5 s each on 4 vCPUs (AMD EPYC), summing to 2.1 min.", "Its runs, timed or not, include those on the perfect crystal, and the semilocal search for the defect's structures."]}}